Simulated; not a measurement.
{"formula": "NaZn2InCl6", "space_group": "C2/c", "property": "relaxed structure and formation energy", "method": {"name": "r²SCAN+rVV10", "program": "dft"}, "notes": ["A learned potential took the relaxation's first steps, and DFT finished it. No distortion of lower symmetry was looked for, except any that an order of spins or orbitals brings, so the crystal may be unstable against one.", "The hull is built from a list of measured and predicted phases of these elements, in the same method. Most of those were relaxed by a learned potential and then loosely by DFT, which in a few left the potential's cell as it was.", "A label such as Cl1 counts that element's sites, in the structure's order.", "The formation energy is relative to bcc Na, hcp Zn, fcc In and Cl₂ molecules.", "Our list of phases has no other structure of this formula, so none was compared.", "The gap of a halide in r²SCAN+rVV10 is typically 25 to 35% too narrow, by our tests."], "structure": {"cell": {"a": 12.982, "b": 12.929, "c": 6.452, "beta": 96.49}, "sites": [["Na", "4e", 0, 0.2086, 0.25], ["Zn", "8f", 0.2008, 0.0869, 0.7888], ["In", "4e", 0, 0.5965, 0.25], ["Cl", "8f", 0.1175, 0.2176, 0.6235], ["Cl", "8f", 0.1281, 0.3872, 0.1875], ["Cl", "8f", 0.1522, 0.0682, 0.123]], "relaxed_in": "r²SCAN+rVV10", "before_relaxation": {"source": "a calculated one from the Alexandria database", "space_group": "C2/c", "cell": {"a": 13.297, "b": 13.256, "c": 6.716, "beta": 98.11}, "sites": [["Na", "4e", 0, 0.2058, 0.25], ["Zn", "8f", 0.2019, 0.0846, 0.7754], ["In", "4e", 0, 0.6013, 0.25], ["Cl", "8f", 0.1179, 0.2155, 0.6176], ["Cl", "8f", 0.1277, 0.3942, 0.1859], ["Cl", "8f", 0.1504, 0.064, 0.0964]]}}, "values": {"formation_energy_eV_per_atom": -1.448, "energy_above_hull_meV_per_atom": 41, "cohesive_energy_eV_per_atom": 2.95, "band_gap_eV": 3.47, "gap_is_direct": false, "least_direct_gap_eV": 3.49, "density_g_per_cm3": 2.97, "volume_Å3_per_atom": 26.9, "magnetic_order": "none", "dimensions_of_bonding": 3, "is_polar": false, "nearest_neighbours_Å": {"Zn–Cl": 2.21, "Na–Cl": 2.7, "In–Cl": 3.01}, "neighbours": {"Na": "6 Cl (2 at 2.70, 2 at 2.87 and 2 at 2.90 Å) [NaCl₆ octahedron, angles 74 to 102°]", "Zn": "4 Cl (1 at 2.21, 1 at 2.23 and 2 at 2.33 Å) [ZnCl₄ tetrahedron, angles 104 to 112°]", "In": "6 Cl (2 at 3.01, 2 at 3.12 and 2 at 3.23 Å) [InCl₆ octahedron, angles 66 to 111°]", "Cl1": "1 Zn at 2.21 Å, 1 Na at 2.70 Å and 1 In at 3.01 Å", "Cl2": "1 Zn at 2.23 Å, 1 Na at 2.90 Å and 2 In at 3.12 and 3.23 Å", "Cl3": "2 Zn at 2.33 Å (115° apart) and 1 Na at 2.87 Å"}, "shortest_distances_of_other_pairs_Å": {"Zn–Zn": 3.93}, "lowest_mixture_of_other_formulas": [{"formula": "ZnCl2", "space_group": "P4_2/nmc", "share_of_atoms": 0.45, "formation_energy_eV_per_atom": -1.424, "structure_is_from": "the Materials Project"}, {"formula": "Na2ZnCl4", "space_group": "Pnma", "share_of_atoms": 0.35, "formation_energy_eV_per_atom": -1.849, "structure_is_from": "the Materials Project"}, {"formula": "In7Cl9", "space_group": "Pa-3", "share_of_atoms": 0.178, "formation_energy_eV_per_atom": -1.137, "structure_is_from": "the Materials Project"}, {"formula": "In", "share_of_atoms": 0.022}], "energy_above_that_mixture_meV_per_atom": 41}, "notes_on_the_results": {"notes": ["Through its 6 Cl, Na shares edges with 3 In, and corners with 8 Zn. Through its 4 Cl, Zn shares corners with 4 Na, 2 Zn (Zn–Cl–Zn 115°) and 3 In. Through its 6 Cl, In shares edges with 3 Na and 2 In, and corners with 6 Zn.", "No moments survive from a start with parallel spins.", "The band gap is indirect, from a point near k = (0.67, 0, −0.5) to a point near k = (0.73, 0, 0.33). At their nearest, the two edges' k-points lie 0.17 Å⁻¹ apart. The least direct gap lies at a point near k = (0.7, 0, 0.39). Here k is in the reciprocal axes of the conventional cell."], "on_the_method": {"known_error": "On compounds with a large volume per atom in our tests, it missed measured formation enthalpies by 0.06 eV per atom and volumes by 1.7% on average. Its competing phases and elements may have used any of our builds. Put on one zero, their energies agreed within 0.13 meV per atom in nine of ten, but about one magnetic run in fifty ended in another state."}}, "run_times": {"relaxation_and_ground_state": ["The learned potential PET-MAD, first guess at the structure, which DFT may not use (20 atoms): 10 s on 4 vCPUs (AMD EPYC).", "r²SCAN+rVV10 single point (20 atoms, 24 k-points, spin-polarised): 20 s on 16 vCPUs (Intel Xeon).", "r²SCAN+rVV10 relaxation, 2 runs (20 atoms): 14 s (75 k-points, 2 steps) and 22 s (24 k-points, 9 steps) on 16 vCPUs (Intel Xeon).", "r²SCAN+rVV10 single point with band energies, 3 runs (20 atoms, 24 k-points): from 10 s (bands at 15 k-points) to 25 s (bands at 69 k-points) on 16 vCPUs (Intel Xeon), summing to 54 s.", "Together these used 30 vCPU-minutes."]}}